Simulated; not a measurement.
{"material": "amorphous As₁₈Ge₁₅Se₆₇", "nominal_atomic_percent": {"As": 18.0, "Ge": 15.0, "Se": 67.0}, "how_its_cells_were_made": "A learned potential (a NEP) cooled 6 melts of about 100 atoms (starting temperature 1200 K) at 0.7 K/ps, under 0.3 GPa, and another, PET-MAD, annealed them. VASP, in r²SCAN+rVV10 without spin, then relaxed each glass's atoms and volume at 0 K. The melts were cooled under a load, which was chosen to bring six trial glasses near their measured densities. So fast a quench leaves more disorder than a real glass has, and the composition may really crystallise or unmix.", "cells": 6, "density": {"method": "The volume that VASP's r²SCAN+rVV10 gave after the learned potential's quench.", "known_error": "It was about 4% under the measured density in 32 chalcogenide glasses and films.", "g_per_cm3": 4.29}, "thermal_conductivity": {"method": "Calculated by the harmonic theory of Allen and Feldman, in r²SCAN+rVV10 without spin, by our plane-wave PAW DFT code. That relaxed each cell's atoms again at its volume, to 0.003 eV/Å, and found its force constants by perturbation theory, at 300 eV and Γ. They were interpolated to 4×4×4 wavevectors, with the long-ranged forces of the Born charges. A mode's diffusivity sums its couplings to the others by the heat flux, and we gave that sum's delta function a Gaussian's standard deviation of 0.38 to 0.39 meV, which is four spacings of the lower half of the modes. The modes have Bose–Einstein statistics, and the structure is frozen at every temperature. Anharmonicity, the long free paths of sound waves, any electrons' heat and a film's interfaces are left out.", "known_error": "It usually reads low, and it failed its check on changes. For about 35 chalcogenide glasses and films at room temperature, it gave a median of about 0.75 of the measured value, and 0.6 to 1.15 for eight in ten. Most bulk selenides read about 0.7, as did Ge₂Sb₂Te₅, the best-measured film, while one laboratory's films and two Te-rich glasses mostly read high. It followed the changes among bulk Ge–Ga–Se glasses, but among like tellurides it did worse than assuming none. Other temperatures are unchecked, and many such glasses soften or crystallise below 600 K.", "numerical_tests": "In tests on about ten chalcogenide cells, another k-point moved the value at 300 K by up to 4%, and the recommended 500 eV by about 1% at most. Leaving out the Born charges' forces lowered it by 2 to 6%. VASP's force constants, with our own sum, gave 7% more in one cell. Twice the atoms moved GeSe₂'s by −1 ± 3%.", "cautions": ["Some of these results are doubtful; see the notes after them."], "at_300_k_w_per_m_k": 0.141, "its_standard_error_over_the_cells": 0.003, "by_cell_at_300_k_w_per_m_k": {"1": 0.136, "2": 0.134, "3": 0.141, "4": 0.144, "5": 0.152, "6": 0.142}, "thermal_diffusivity_at_300_k_mm2_per_s": 0.108, "by_temperature_w_per_m_k": {"100 K": 0.126, "150 K": 0.134, "200 K": 0.138, "250 K": 0.14, "300 K": 0.141, "400 K": 0.142, "500 K": 0.143, "600 K": 0.143}, "notes_on_the_results": {"cautions": ["In cell 2, some interpolated modes away from Γ are imaginary, and are left out."]}}, "minimum_thermal_conductivity": {"method": "Cahill and Pohl's formula, for comparison, with the speeds of sound from Voigt's averages of VASP's r²SCAN+rVV10 elastic constants. For those a learned potential proposed how the ions follow a strain.", "known_error": "It reads high. For about 35 chalcogenides, the value at 300 K was a median 1.3 times the measured one, and 1.1 to 2.1 for eight in ten. Such cells' Young's moduli average about 14% under the measured ones, so the speeds are probably a little low.", "longitudinal_and_transverse_speeds_km_per_s": [2.12, 1.13], "at_300_k_w_per_m_k": 0.25, "at_high_temperature_w_per_m_k": 0.25}, "thermodynamics": {"method": "Our harmonic sums over the same r²SCAN+rVV10 modes of our DFT code, at constant volume.", "known_error": "They weren't checked against measurements. They leave out anharmonicity, expansion, the glass transition and the configurational entropy.", "heat_capacity_j_per_g_k": {"100 K": 0.22, "150 K": 0.264, "200 K": 0.286, "250 K": 0.298, "300 K": 0.305, "400 K": 0.312, "500 K": 0.316, "600 K": 0.318}, "vibrational_entropy_at_300_k_j_per_k_and_mole_of_atoms": 41.1, "zero_point_energy_mev_per_atom": 27.4}, "vibrations": {"method": "Our sums over the same harmonic r²SCAN+rVV10 modes and Allen–Feldman diffusivities of our DFT code, with the cells pooled. A participation ratio is 1 where all atoms share a mode's energy equally.", "known_error": "They weren't checked against measurements. In four cells of various glasses, VASP's wavenumbers agreed within about 5 cm⁻¹ (root mean square). So small a cell describes the lowest band poorly, and overstates a localised mode's participation ratio.", "columns": ["per cent of the modes", "their mean diffusivity in mm²/s", "per cent of the conductivity at 300 K", "their mean participation ratio at Γ", "per cent of the infrared intensity at Γ, by the Born charges of every cell"], "by_wavenumber_per_cm": {"0 to 20": [3.2, 0.406, 12.7, 0.39, 0.1], "20 to 40": [8.8, 0.265, 22.7, 0.48, 0.4], "40 to 60": [10.1, 0.198, 19.5, 0.47, 0.8], "60 to 80": [10.4, 0.153, 15.4, 0.45, 1.5], "80 to 100": [9.8, 0.111, 10.5, 0.43, 2.2], "100 to 120": [8.5, 0.083, 6.8, 0.38, 2.2], "120 to 140": [5.5, 0.044, 2.3, 0.27, 1.3], "140 to 160": [2.4, 0.015, 0.3, 0.14, 1.3], "160 to 180": [0.2, 0.01, 0.0, 0.09, 0.1], "180 to 200": [4.0, 0.013, 0.5, 0.11, 5.6], "200 to 220": [5.6, 0.027, 1.4, 0.13, 19.2], "220 to 240": [6.7, 0.031, 1.8, 0.14, 19.3], "240 to 260": [6.9, 0.031, 1.9, 0.17, 15.4], "260 to 280": [8.2, 0.033, 2.3, 0.19, 12.7], "280 to 300": [6.2, 0.027, 1.4, 0.13, 10.7], "300 to 320": [3.2, 0.019, 0.5, 0.09, 6.6], "320 to 340": [0.1, 0.008, 0.0, 0.05, 0.2], "360 to 380": [0.1, 0.002, 0.0, 0.02, 0.2]}}, "dielectric_response": {"method": "Perturbation theory in r²SCAN+rVV10 by our DFT code, on one shifted k-point, with the ions' part from the harmonic modes at Γ. One soft mode can dominate that part in a cell, so these are medians over every cell.", "known_error": "These weren't checked against measurements, and defect levels in a quenched cell's gap can inflate them. In 99 chalcogenide cells the electronic constant was a median 6% above that of a method in VASP, and the static one 9%. In cells 2 and 4, the program warned that the k-points may be too few for this response.", "electronic_dielectric_constant": 6.91, "static_dielectric_constant": 9.15, "mean_born_charges_e": {"As": 1.64, "Ge": 2.43, "Se": -0.98}}, "run_times": ["r²SCAN+rVV10 relaxation, perturbation theory with a field and Allen–Feldman sums in our DFT code, 6 runs (100 atoms): 1,110 to 1,436 s each on 16 vCPUs (AMD EPYC)."]}